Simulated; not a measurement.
{"formula": "BaPb3Te4", "space_group": "Cmmm", "property": "orbital make-up of the electronic states", "method": {"name": "r²SCAN+rVV10, with Löwdin's projections of the states", "program": "our DFT code", "known_error": "In our tests on 61 crystals, our DFT code and VASP agreed within 0.05 eV on a centre and 1 point on a share nine times in ten, but another choice of orbitals often changes a share by 10 to 60% of itself, and typically moves a centre by 0.1 eV, or by 0.3 for an early metal's d and 0.7 for a metal's p."}, "notes": ["Our DFT code projects the states on free atoms' orbitals, made orthogonal by Löwdin's method, and our own script averages over energy, so counts and shares are approximate.", "A shell's centre is the mean energy of the middle 80% of its filled states, over all its element's atoms, and its marks are the means around their 10% and 90% points. Its count includes its share of the bonds, so a formally empty shell has one too.", "Energies are from the valence-band top, and states are counted down to −17 eV. A shell may have gaps between its marks, so its centre is a mean and needn't be a level. Weight in a distant band can pull a mark far out, and the centre too.", "The shares of the highest filled and the lowest empty state are means over any states that are degenerate with them. Those within 0.3 eV can differ, since a flatter band nearby can outweigh that state.", "The rest of the states lies in shells that aren't named, such as most elements' outer s, or in no orbital, as between the atoms. Most metals' empty p shells aren't projected on, so their neighbours' counts and shares take in part of that weight.", "The empty d shell of Ba is projected on for the shares, and not for the counts.", "The d shell of Ba is wide enough to take in part of the neighbours' states, so its weight in the filled states can be too high.", "These states are calculated without spin–orbit coupling, which would split Ba 5p, Pb 6p and Te 5p, and could mix or swap the make-up of the band edges.", "The remaining notes are on the crystal's structure and ground state.", "The ground state's two gaps alone don't show whether spin–orbit coupling has inverted the bands.", "Without spin–orbit coupling, the gap in r²SCAN+rVV10 of a compound of Pb, Bi or Po can be far wider than the real one, as it is in PbTe and Bi₂Te₃.", "With spin–orbit coupling a gap in r²SCAN+rVV10 is usually too narrow, unless the bands are inverted, so it needn't be nearer the real one than the gap without."], "structure": {"cell": {"a": 9.391, "b": 13.263, "c": 4.683}, "sites": [["Ba", "2a", 0, 0, 0], ["Pb", "2b", 0.5, 0, 0], ["Pb", "4f", 0.25, 0.25, 0.5], ["Te", "4h", 0.2627, 0, 0.5], ["Te", "4i", 0, 0.2566, 0]], "relaxed_in": "r²SCAN+rVV10", "starting_structure": "a calculated one, made by putting other elements into a structure from the Materials Project or the Crystallography Open Database and relaxing it with the learned potential PET-OMat"}, "values": {"filled_shells": {"Ba 5p": {"electrons_per_atom": 6.0, "centre_eV": -12.8, "lower_mark_eV": -12.9, "upper_mark_eV": -11.9}, "Pb 6s": {"electrons_per_atom": 2.0, "centre_eV": -7.25, "lower_mark_eV": -9.5, "upper_mark_eV": -2.1}, "Pb 6p": {"electrons_per_atom": 1.8, "centre_eV": null, "lower_mark_eV": null, "upper_mark_eV": -1.1}, "Te 5s": {"electrons_per_atom": 1.8, "centre_eV": -10.12, "lower_mark_eV": -11.1, "upper_mark_eV": -7.9}, "Te 5p": {"electrons_per_atom": 4.7, "centre_eV": -1.47, "lower_mark_eV": -3.9, "upper_mark_eV": -0.3}}, "shares_within_0.3_eV_of_the_valence_band_top_percent": {"Te 5p": 77, "Pb 6s": 14, "Ba 5d": 5, "Pb 6p": 2, "the rest": 2}, "shares_within_0.3_eV_of_the_conduction_band_bottom_percent": {"Pb 6p": 79, "Te 5s": 12, "Te 5p": 4, "the rest": 4}, "shares_of_the_highest_filled_state_percent": {"Te 5p": 81, "Pb 6s": 16, "the rest": 3}, "shares_of_the_lowest_empty_state_percent": {"Pb 6p": 80, "Te 5s": 16, "the rest": 4}}, "ground_state": {"method": "r²SCAN+rVV10", "program": "our DFT code", "energy_above_hull_meV_per_atom": 29, "magnetic_order": "none"}, "notes_on_the_results": {"notes": ["Part of Pb 6p lies far down, among the s bands, which pull its lower mark down to −9.3 eV, and can pull its centre too, which comes out at −2.82 eV, so neither is given as a value.", "The highest energy at which Ba 5p holds most of the states is −12.60 eV, and the next band begins 1.10 eV above that."]}, "run_times": {"this_property": ["Our DFT code, r²SCAN+rVV10 single point with density of states, 2 runs (8 atoms, 96 k-points, 768-point k-mesh for the density of states): 28 to 34 s each on 16 vCPUs (Intel Xeon).", "Of these, the runs added for the analysis of the shells (methods run: r²SCAN+rVV10) used 7.5 vCPU-minutes.", "Of these, the runs added for the analysis of the band edges (methods run: r²SCAN+rVV10) used 9.1 vCPU-minutes.", "A calculation may also rest on runs that weren't added for it."]}}